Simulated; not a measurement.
{"material": "amorphous Zr₀.₉Mg₀.₁O₁.₉ on monolayer MoS₂", "family": "amorphous insulators on monolayer channels", "design": {"channel": "MoS2", "host": "Zr", "guest": "Mg", "share": 0.1, "nitrogen": 0}, "what": "one cell of amorphous Zr₀.₉Mg₀.₁O₁.₉", "formula": "Mg4Zr32O68", "method": "Quenched from the melt with the learned potential PET-MAD, which also gave the vibrations, and relaxed with its cell in r²SCAN (our DFT code). The gap with vibrations is from one snapshot, so its difference from the gap at rest is noisy. A gap is at Γ. It passes over one filled level for every 20 anions, and up to as many empty ones that are spread over fewer than ten atoms. The optical permittivity is from r²SCAN in VASP.", "check_against_measurements": {"summary": "This method failed its check, against 20 barriers for holes by photoemission on MoS₂ and WS₂ of one or more layers. A change of insulator was 1.31 eV off (root mean square), where 0.5 was allowed and predicting no change gives 1.28. The values were 1.0 eV off, and the worst, one each of TiO₂ and ZnO, 2.5 eV. Three changes of channel on silica were 0.95 eV off, against 0.57. Six conduction edges by internal photoemission were from 0.4 eV too low to 1.4 eV too high. These figures are from before hydrogen was tethered to the anions in the melt. The channel's gap, which the barrier for electrons subtracts, is unchecked, as are the density, the permittivity and the bonds.", "properties": {}}, "caveats": ["By our own rule, a cell is partly crystallised if its cations' strongest Bragg peak is over half a perfect crystal's. Glassy ones have 0.15 to 0.4 of it, and some lie between.", "The hybrid's gaps of these glasses can miss those of real films by about 2 eV either way. Silica's is 9.9 eV against a measured 8.9 (Afanas'ev and Stesmans, 2000)."], "quench_ps": 13.8, "partly_crystallised": false, "density_g_cm3": 5.244, "optical_permittivity_zz": 4.543, "gap_ev": {"r2scan": 4.303, "hse06": 5.378, "dielectric_dependent_pbe0": 5.861, "dielectric_dependent_pbe0_with_vibrations": 5.446}, "cations": {"Mg": {"anions_around": 5.0, "median_bond_angstrom": 2.0}, "Zr": {"anions_around": 6.688, "median_bond_angstrom": 2.129}}, "largest_force_left_ev_angstrom": 0.037, "structure_from_learned_potential": {"lattice_angstrom": [[10.968, 0.0, 0.0], [0.0, 10.968, 0.0], [0.0, 0.0, 10.968]], "sites_fractional": [["O", 0.8979, 0.5329, 0.4684], ["Zr", 0.9406, 0.8355, 0.3319], ["Zr", 0.3881, 0.2557, 0.7199], ["Zr", 0.7583, 0.7111, 0.8832], ["O", 0.0293, 0.5751, 0.0231], ["O", 0.4226, 0.4393, 0.7724], ["O", 0.8878, 0.2406, 0.854], ["Zr", 0.4967, 0.9416, 0.1076], ["Zr", 0.9595, 0.4126, 0.9468], ["Zr", 0.9081, 0.3353, 0.4785], ["O", 0.8892, 0.7378, 0.7267], ["O", 0.8048, 0.6825, 0.0534], ["Zr", 0.3973, 0.5275, 0.5351], ["Zr", 0.2247, 0.2235, 0.9646], ["O", 0.033, 0.4512, 0.7836], ["O", 0.4512, 0.8433, 0.462], ["O", 0.5516, 0.3246, 0.223], ["O", 0.9702, 0.9663, 0.6727], ["Zr", 0.6593, 0.164, 0.6033], ["O", 0.5311, 0.7963, 0.248], ["Zr", 0.4798, 0.1756, 0.3239], ["Mg", 0.9078, 0.5845, 0.1579], ["O", 0.3712, 0.6945, 0.9464], ["O", 0.4096, 0.9416, 0.9339], ["O", 0.8574, 0.4247, 0.099], ["Zr", 0.3622, 0.975, 0.5736], ["O", 0.5267, 0.5593, 0.1124], ["Zr", 0.3506, 0.7579, 0.3233], ["O", 0.2147, 0.8622, 0.3811], ["Zr", 0.653, 0.4507, 0.7638], ["O", 0.3371, 0.0745, 0.3936], ["O", 0.2902, 0.613, 0.1814], ["Zr", 0.0795, 0.5863, 0.4276], ["O", 0.7186, 0.362, 0.419], ["O", 0.1781, 0.0926, 0.0949], ["O", 0.2762, 0.1453, 0.6036], ["O", 0.1581, 0.6939, 0.8091], ["Zr", 0.9882, 0.1488, 0.7192], ["O", 0.4462, 0.8559, 0.7128], ["O", 0.3335, 0.8855, 0.1793], ["O", 0.575, 0.5373, 0.6022], ["O", 0.4755, 0.0803, 0.6922], ["Zr", 0.652, 0.6872, 0.157], ["O", 0.929, 0.1157, 0.0818], ["O", 0.1012, 0.0967, 0.869], ["O", 0.7679, 0.7953, 0.2743], ["Mg", 0.0242, 0.2214, 0.189], ["O", 0.2483, 0.5073, 0.9283], ["O", 0.0894, 0.3206, 0.0436], ["Mg", 0.9174, 0.5503, 0.6888], ["O", 0.1192, 0.1572, 0.3311], ["O", 0.713, 0.2287, 0.086], ["Zr", 0.211, 0.0074, 0.2622], ["O", 0.6155, 0.8166, 0.0182], ["O", 0.6721, 0.8302, 0.7618], ["O", 0.5922, 0.3936, 0.9385], ["O", 0.5934, 0.6202, 0.8353], ["O", 0.0912, 0.5965, 0.6147], ["O", 0.5004, 0.5577, 0.3714], ["Zr", 0.405, 0.4653, 0.2309], ["O", 0.6069, 0.0634, 0.9784], ["O", 0.2877, 0.3907, 0.5873], ["O", 0.0547, 0.2513, 0.5853], ["O", 0.4268, 0.1206, 0.1435], ["O", 0.349, 0.6385, 0.6638], ["Zr", 0.7461, 0.3545, 0.2252], ["Zr", 0.2077, 0.4991, 0.7477], ["Zr", 0.4418, 0.5187, 0.9425], ["Zr", 0.5602, 0.9716, 0.8176], ["O", 0.7392, 0.5483, 0.2671], ["O", 0.2189, 0.3025, 0.7976], ["Zr", 0.1887, 0.6556, 0.0255], ["Zr", 0.7077, 0.5434, 0.463], ["O", 0.0096, 0.668, 0.2747], ["Zr", 0.3069, 0.8184, 0.8336], ["O", 0.7865, 0.4388, 0.6301], ["Zr", 0.7963, 0.1097, 0.9602], ["O", 0.5233, 0.2165, 0.4934], ["O", 0.8395, 0.188, 0.5833], ["O", 0.8308, 0.931, 0.4494], ["Zr", 0.7981, 0.8984, 0.6341], ["O", 0.5902, 0.0262, 0.2869], ["O", 0.7313, 0.0562, 0.7612], ["Zr", 0.0684, 0.785, 0.666], ["O", 0.3768, 0.3695, 0.0651], ["O", 0.3401, 0.3293, 0.3433], ["O", 0.269, 0.6095, 0.4196], ["O", 0.6911, 0.7367, 0.5263], ["O", 0.2208, 0.8958, 0.6686], ["O", 0.0125, 0.7706, 0.4912], ["Zr", 0.6423, 0.8793, 0.3952], ["O", 0.6386, 0.9818, 0.5557], ["O", 0.0396, 0.9283, 0.2082], ["O", 0.4032, 0.1976, 0.8968], ["Zr", 0.2075, 0.252, 0.4619], ["Zr", 0.0417, 0.9783, 0.0131], ["Mg", 0.5518, 0.7144, 0.6697], ["O", 0.5906, 0.2799, 0.7245], ["O", 0.8957, 0.2779, 0.3033], ["O", 0.8777, 0.9387, 0.9358], ["O", 0.0873, 0.4017, 0.413], ["O", 0.165, 0.8396, 0.982], ["O", 0.8115, 0.5316, 0.849], ["Zr", 0.5304, 0.2452, 0.0354]]}, "structure_after_r2scan": {"lattice_angstrom": [[11.201, -0.166, -0.081], [-0.166, 10.535, -0.147], [-0.081, -0.147, 11.019]], "sites_fractional": [["O", 0.8958, 0.532, 0.4694], ["Zr", 0.9403, 0.8515, 0.3462], ["Zr", 0.3803, 0.2427, 0.7016], ["Zr", 0.7632, 0.7273, 0.9009], ["O", 0.0307, 0.5733, 0.0214], ["O", 0.4435, 0.4175, 0.7655], ["O", 0.8875, 0.2362, 0.869], ["Zr", 0.4806, 0.915, 0.0645], ["Zr", 0.9453, 0.4117, 0.9498], ["Zr", 0.9137, 0.3328, 0.478], ["O", 0.8896, 0.7427, 0.7347], ["O", 0.8005, 0.6694, 0.0691], ["Zr", 0.3952, 0.5122, 0.5194], ["Zr", 0.2254, 0.2335, 0.9609], ["O", 0.0191, 0.4224, 0.778], ["O", 0.465, 0.8687, 0.4455], ["O", 0.5486, 0.3304, 0.2201], ["O", 0.9832, 0.9815, 0.6872], ["Zr", 0.6635, 0.1924, 0.5602], ["O", 0.5432, 0.8233, 0.2409], ["Zr", 0.4795, 0.1997, 0.3389], ["Mg", 0.9205, 0.5868, 0.1605], ["O", 0.3726, 0.6973, 0.956], ["O", 0.4187, 0.9257, 0.8909], ["O", 0.8775, 0.4076, 0.1251], ["Zr", 0.3358, 0.9627, 0.5466], ["O", 0.5199, 0.5665, 0.1062], ["Zr", 0.3664, 0.7593, 0.3186], ["O", 0.2381, 0.8755, 0.3906], ["Zr", 0.6449, 0.4364, 0.7676], ["O", 0.3323, 0.0987, 0.3763], ["O", 0.2816, 0.6062, 0.1838], ["Zr", 0.0829, 0.5985, 0.434], ["O", 0.7114, 0.3424, 0.4271], ["O", 0.203, 0.0853, 0.0795], ["O", 0.2532, 0.1327, 0.5837], ["O", 0.1611, 0.6897, 0.8157], ["Zr", 0.0101, 0.1787, 0.7329], ["O", 0.4589, 0.8387, 0.6752], ["O", 0.3305, 0.8696, 0.1703], ["O", 0.5662, 0.5334, 0.5899], ["O", 0.45, 0.0718, 0.6593], ["Zr", 0.6554, 0.6886, 0.1703], ["O", 0.9271, 0.1109, 0.0846], ["O", 0.0926, 0.0932, 0.8775], ["O", 0.7702, 0.8107, 0.2842], ["Mg", 0.0092, 0.2458, 0.1855], ["O", 0.2563, 0.4899, 0.9136], ["O", 0.0873, 0.3208, 0.035], ["Mg", 0.9096, 0.5488, 0.7029], ["O", 0.1258, 0.1718, 0.3014], ["O", 0.7073, 0.2177, 0.0886], ["Zr", 0.2158, 0.0087, 0.247], ["O", 0.624, 0.8036, 0.0192], ["O", 0.6752, 0.8294, 0.766], ["O", 0.5922, 0.387, 0.9443], ["O", 0.5877, 0.6138, 0.8326], ["O", 0.077, 0.5936, 0.623], ["O", 0.4786, 0.5876, 0.3582], ["Zr", 0.4021, 0.4699, 0.2168], ["O", 0.5997, 0.0552, 0.9577], ["O", 0.2737, 0.3888, 0.5893], ["O", 0.0552, 0.2502, 0.5669], ["O", 0.4659, 0.0925, 0.1558], ["O", 0.3409, 0.6149, 0.6776], ["Zr", 0.7436, 0.341, 0.2313], ["Zr", 0.1932, 0.4864, 0.7388], ["Zr", 0.4462, 0.5173, 0.9315], ["Zr", 0.5641, 0.989, 0.7751], ["O", 0.7253, 0.5384, 0.2778], ["O", 0.2011, 0.2789, 0.7795], ["Zr", 0.1936, 0.6545, 0.0207], ["Zr", 0.7129, 0.5451, 0.4706], ["O", 0.004, 0.6777, 0.288], ["Zr", 0.3327, 0.7786, 0.7906], ["O", 0.772, 0.451, 0.6326], ["Zr", 0.7909, 0.0953, 0.9622], ["O", 0.4892, 0.2731, 0.5163], ["O", 0.8407, 0.2019, 0.598], ["O", 0.8343, 0.9458, 0.4683], ["Zr", 0.8097, 0.9186, 0.6553], ["O", 0.6196, 0.0944, 0.3818], ["O", 0.7539, 0.0491, 0.7821], ["Zr", 0.063, 0.7923, 0.6809], ["O", 0.3714, 0.3517, 0.063], ["O", 0.3419, 0.3606, 0.3557], ["O", 0.2671, 0.6266, 0.4384], ["O", 0.6898, 0.7391, 0.519], ["O", 0.2258, 0.8829, 0.6729], ["O", 0.0234, 0.7874, 0.5014], ["Zr", 0.6497, 0.8977, 0.4081], ["O", 0.6503, 0.9948, 0.5875], ["O", 0.043, 0.9382, 0.2229], ["O", 0.3981, 0.1904, 0.8847], ["Zr", 0.2012, 0.2545, 0.4488], ["Zr", 0.0376, 0.9776, 0.0159], ["Mg", 0.5775, 0.7082, 0.6646], ["O", 0.6075, 0.2467, 0.7252], ["O", 0.8854, 0.2571, 0.3131], ["O", 0.8684, 0.9068, 0.9498], ["O", 0.0836, 0.4096, 0.4015], ["O", 0.1363, 0.8266, 0.0121], ["O", 0.81, 0.5297, 0.8595], ["Zr", 0.5265, 0.2301, 0.0307]]}, "run_times": ["r²SCAN and HSE06 on the channel in our DFT code, 2 runs (3 to 12 atoms): 8 to 30 s each on 16 vCPUs (AMD EPYC, Intel Xeon).", "melt, quench and vibrations of the glass with PET-MAD, 6 runs (104 atoms): 2,527 to 2,628 s each on 4 vCPUs (AMD EPYC).", "r²SCAN relaxation of the glass in our DFT code, 6 runs (104 atoms): 164 to 568 s each on 16 vCPUs (AMD EPYC).", "levels of the glass in our DFT code, once with HSE06 and twice with dielectric-dependent PBE0, 6 runs (104 atoms): 197 to 679 s each on 16 vCPUs (AMD EPYC, Intel Xeon).", "melt and quench of the film with PET-MAD, 16 runs (125 atoms): 1,475 to 3,517 s each on 4 vCPUs (AMD EPYC).", "relaxation of the sheet on the film with PET-MAD and D3, 16 runs (161 atoms): 392 to 826 s each on 4 vCPUs (AMD EPYC).", "r²SCAN+rVV10 relaxation of the stack in our DFT code, 16 runs (161 atoms): 52 to 155 s each on 16 vCPUs (AMD EPYC, Intel Xeon)."]}